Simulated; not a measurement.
{"material": "amorphous Al₆₉Zr₁₄Si₁₁Ta₆ oxide", "family": "amorphous high-κ oxides", "design": {"base": "Al", "second": "Zr", "second_percent": 14, "third": "Ta", "third_percent": 6, "fourth": "Si", "fourth_percent": 11, "nitrogen": 0}, "nominal_atomic_percent": {"Al": 25.7, "O": 62.76, "Si": 4.1, "Ta": 2.23, "Zr": 5.21}, "method": "One cell of this glass, which learned potentials quenched from the melt and DFT then relaxed. One cell's values scatter about the glass's. Springs kept the hot anions from pairing. So fast a quench leaves more disorder than a real glass has, and the composition may really crystallise or unmix. VASP then calculated the cells in r²SCAN+rVV10 at one k-point, without spin. A cell counts as relaxed if no force is over 0.15 eV/Å. A learned potential proposes how the ions follow a strain or a field, and directions in which it slides are pinned. That can leave one cell's modulus a fifth too high. The moduli are Voigt's averages, an upper bound. Neighbours are counted within 1.32 times the cation's usual distance to its three nearest anions, and their means are over the cations. The mean bond length averages each kind of bond's median. The formation energy is from the elements' crystals and molecules, whose runs had their own cutoff and k-meshes, with no correction. The electrons' responses are plain r²SCAN's. The spectrum is of independent electrons on a finer mesh, with the empty bands raised by HSE06's shift. Tauc's line is fitted where α is 30,000 to 200,000 per cm, and no gap is given where it ends well below the cells' lowest transitions. The index is at 633 nm, from ε∞ in a finite field, with that spectrum's dispersion.", "check_against_measurements": {"summary": "Against measurements on dense films and bulk glasses of oxides and oxynitrides, this method's mean error, and its root-mean-square error in a change, were: density 1% low and 5% (45 cases); Young's modulus 18% low and 21% (29 cases); index 1% high and 3% (34 cases); dielectric constant κ 3% low and 37% (76 cases); Tauc gap 13% low and 23% (31 cases, and 1 with no value). Over amorphous materials of all sorts, they were 1% high and 2% for 50 bond lengths, and 1% high and 13% for 53 coordination numbers. No formation energy or thermal conductivity was compared.", "properties": {"density": {"bar": "met", "least_change_taken_as_resolved": "12%"}, "Young's modulus": {"bar": "missed, with an error in a change of 21% (23% among films), against a bar of 11% and 64% for predicting no change", "least_change_taken_as_resolved": "26%"}, "refractive index": {"bar": "missed, with an error in a change of 4.1% among films, against a bar of 3.5% and 19% for predicting no change", "least_change_taken_as_resolved": "7%"}, "dielectric constant κ": {"bar": "missed, with an error in a change of 37% (45% among films), against a bar of 15% and 90% for predicting no change", "least_change_taken_as_resolved": "57%"}, "Tauc gap": {"bar": "missed, with an error in a change of 23%, against a bar of 9% and 39% for predicting no change", "least_change_taken_as_resolved": "26%"}, "mean bond length": {"bar": "missed, with an error in a change of 2.7% among films, against a bar of 2% and 22% for predicting no change", "least_change_taken_as_resolved": "4%"}, "mean coordination number": {"bar": "missed, with an error in a change of 13% (15% among films), against a bar of 10% and 69% for predicting no change", "least_change_taken_as_resolved": "17%"}}}, "atoms_in_the_cell": {"Al": 26, "O": 64, "Si": 4, "Ta": 2, "Zr": 6}, "density_g_per_cm3": 4.007, "youngs_modulus_gpa": 140.501, "mean_coordination": 4.868, "mean_bond_length_angstrom": 1.868, "formation_energy_ev_per_atom": -3.248, "static_dielectric_constant": 11.467, "refractive_index": 1.805, "tauc_gap_ev": 5.642, "bulk_modulus_gpa": 116.706, "shear_modulus_gpa": 54.066, "electronic_dielectric_constant": 3.188, "hse06_gap_between_levels_at_gamma_ev": 5.55, "failures": [], "structure_from_the_learned_potential": {"cubic_cell_side_angstrom": 10.488, "positions_angstrom": {"Al": [[2.512, 6.115, 8.513], [7.173, 7.278, 5.57], [7.492, 2.254, 2.378], [3.829, 3.453, 7.895], [7.019, 5.167, 2.961], [8.939, 6.369, 0.668], [2.787, 2.217, 0.11], [6.44, 4.882, 7.988], [4.751, 6.47, 10.477], [1.759, 6.844, 4.042], [5.187, 3.498, 0.562], [9.362, 0.756, 4.901], [5.521, 4.276, 5.195], [3.211, 9.463, 10.466], [4.231, 5.843, 2.739], [2.28, 8.521, 6.742], [9.116, 5.118, 6.372], [2.395, 10.011, 2.964], [10.007, 8.274, 5.88], [3.638, 0.356, 8.11], [7.303, 8.477, 0.152], [6.685, 8.042, 2.852], [1.933, 1.375, 6.184], [6.576, 0.044, 6.484], [5.298, 0.256, 1.567], [6.371, 0.779, 9.297]], "O": [[4.524, 5.118, 1.018], [3.708, 7.707, 0.742], [7.752, 1.637, 8.739], [5.689, 1.447, 0.285], [0.465, 3.731, 2.855], [5.919, 6.479, 2.472], [6.244, 2.755, 4.801], [9.79, 10.074, 1.801], [8.053, 7.664, 1.578], [0.033, 6.426, 3.619], [1.828, 5.834, 10.09], [8.776, 7.673, 9.765], [1.235, 7.863, 5.486], [4.238, 6.318, 8.791], [1.788, 2.994, 5.463], [4.0, 9.145, 8.878], [8.093, 4.358, 7.642], [6.036, 1.201, 2.842], [6.388, 6.44, 7.143], [3.6, 2.756, 1.625], [2.396, 5.785, 2.388], [10.457, 7.115, 1.116], [8.053, 7.873, 3.988], [8.898, 6.897, 6.185], [10.024, 2.681, 8.666], [8.695, 5.239, 2.332], [3.738, 1.849, 4.281], [0.157, 1.193, 6.112], [3.596, 7.096, 3.97], [1.595, 8.786, 0.034], [1.515, 8.394, 2.765], [0.24, 4.887, 6.934], [3.614, 10.193, 1.626], [3.134, 1.962, 7.375], [2.355, 10.258, 6.938], [3.337, 9.611, 4.357], [4.0, 8.11, 6.397], [8.541, 2.368, 0.865], [6.461, 4.05, 9.622], [6.803, 9.589, 9.393], [5.544, 0.224, 5.164], [3.067, 0.671, 9.776], [4.29, 4.461, 3.886], [6.732, 5.489, 4.738], [5.214, 4.044, 6.968], [1.64, 7.565, 8.069], [6.242, 7.197, 9.996], [6.84, 8.809, 6.702], [10.041, 9.233, 7.349], [8.162, 0.718, 6.223], [1.46, 1.046, 3.086], [9.839, 9.544, 4.591], [1.951, 5.259, 4.844], [6.508, 3.7, 2.065], [10.017, 10.449, 9.569], [9.152, 4.955, 10.209], [1.107, 2.219, 0.475], [3.893, 3.272, 9.626], [6.283, 9.281, 1.572], [2.628, 4.696, 7.412], [9.215, 4.392, 4.766], [5.784, 8.209, 4.432], [8.825, 1.652, 3.441], [5.432, 0.614, 7.8]], "Si": [[5.32, 1.537, 4.324], [9.931, 4.894, 3.425], [4.234, 8.358, 4.783], [1.54, 4.459, 6.154]], "Ta": [[1.86, 7.007, 1.021], [8.53, 3.369, 9.52]], "Zr": [[10.368, 1.529, 1.777], [10.46, 8.591, 9.236], [9.512, 0.864, 7.879], [5.61, 8.058, 8.154], [9.737, 8.409, 2.808], [2.56, 3.272, 3.37]]}}, "structure_relaxed_by_dft": {"cubic_cell_side_angstrom": 10.442, "positions_angstrom": {"Al": [[2.633, 6.157, 8.541], [7.146, 7.362, 5.577], [7.374, 2.123, 2.152], [3.829, 3.479, 7.93], [6.984, 5.071, 2.988], [8.935, 6.215, 0.637], [2.689, 2.239, 0.192], [6.261, 5.109, 8.083], [4.88, 6.526, 0.071], [1.739, 6.861, 4.101], [5.114, 3.527, 0.606], [9.459, 0.741, 4.581], [5.51, 4.288, 5.283], [3.161, 9.421, 0.007], [4.226, 5.845, 2.795], [2.312, 8.554, 6.769], [9.044, 5.191, 6.397], [2.28, 9.809, 2.873], [9.98, 8.278, 5.842], [3.662, 0.408, 8.13], [7.587, 8.566, 0.297], [6.652, 7.951, 2.846], [2.192, 1.398, 5.948], [6.631, 0.205, 6.403], [5.26, 0.193, 1.604], [6.497, 0.797, 9.298]], "O": [[4.493, 5.152, 1.044], [3.687, 7.67, 0.75], [7.755, 1.629, 8.438], [5.739, 1.393, 0.349], [0.556, 3.814, 3.015], [5.887, 6.402, 2.523], [5.978, 2.663, 4.974], [9.138, 9.511, 1.175], [7.978, 7.36, 1.594], [10.421, 6.403, 3.746], [1.876, 5.745, 10.051], [8.898, 7.538, 9.716], [1.258, 7.884, 5.536], [4.392, 6.25, 8.817], [1.753, 3.102, 5.553], [4.032, 9.141, 8.925], [7.943, 4.518, 7.65], [5.826, 1.209, 2.907], [6.363, 6.604, 7.124], [3.484, 2.788, 1.71], [2.408, 5.658, 2.466], [0.002, 6.858, 1.222], [8.024, 7.823, 3.952], [8.851, 6.946, 6.169], [9.979, 2.77, 8.359], [8.663, 5.055, 2.414], [3.425, 1.749, 4.38], [0.339, 1.112, 5.788], [3.59, 7.121, 3.961], [1.532, 8.736, 0.163], [1.495, 8.183, 2.77], [0.224, 5.08, 6.989], [3.58, 10.111, 1.642], [3.296, 1.983, 7.283], [2.395, 10.28, 6.951], [3.232, 9.582, 4.307], [4.016, 8.15, 6.4], [8.355, 2.201, 0.589], [6.405, 4.075, 9.617], [7.035, 9.604, 9.428], [5.357, 0.188, 5.253], [2.975, 0.692, 9.777], [4.306, 4.484, 3.958], [6.753, 5.426, 4.765], [5.17, 4.176, 7.027], [1.73, 7.621, 8.145], [6.338, 7.31, 9.997], [6.958, 8.934, 6.662], [10.035, 9.256, 7.314], [8.236, 0.815, 5.939], [0.9, 0.399, 2.622], [9.798, 9.43, 4.469], [2.01, 5.339, 4.953], [6.44, 3.629, 2.05], [10.137, 0.193, 9.463], [9.173, 4.784, 10.197], [0.985, 2.269, 0.448], [3.855, 3.236, 9.659], [6.317, 9.232, 1.641], [2.616, 4.719, 7.493], [9.203, 4.297, 4.893], [5.776, 8.203, 4.432], [8.762, 1.429, 3.057], [5.488, 0.517, 7.849]], "Si": [[5.077, 1.484, 4.378], [9.863, 4.853, 3.537], [4.222, 8.398, 4.787], [1.515, 4.546, 6.254]], "Ta": [[1.879, 6.865, 1.058], [8.448, 3.384, 9.273]], "Zr": [[10.1, 1.041, 1.119], [10.44, 8.65, 9.223], [9.616, 0.949, 7.568], [5.752, 8.254, 8.188], [9.651, 8.269, 2.744], [2.49, 3.527, 3.46]]}}, "run_times": ["melt and quench on the learned potential PET-MAD-S 1.6 (with VASP's single points, to correct its pressure), 6 runs (99 to 102 atoms): 5,661 to 11,420 s each on 4 vCPUs (AMD EPYC, Intel Xeon).", "r²SCAN+rVV10 relaxation in VASP, 6 runs (99 to 102 atoms): 194 to 878 s each on 16 vCPUs (AMD EPYC, Intel Xeon).", "r²SCAN response to a field in VASP, 4 runs (99 to 102 atoms): 740 to 1,770 s each on 16 vCPUs (AMD EPYC, Intel Xeon).", "r²SCAN+rVV10 force constants in VASP, 4 runs (99 to 102 atoms): 330 to 598 s each on 16 vCPUs (AMD EPYC, Intel Xeon).", "r²SCAN+rVV10 elastic constants in VASP, 6 runs (99 to 102 atoms): 740 to 987 s each on 16 vCPUs (AMD EPYC, Intel Xeon).", "HSE06 levels in VASP, 4 runs (99 to 102 atoms): 170 to 250 s each on 16 vCPUs (AMD EPYC, Intel Xeon).", "r²SCAN optical spectrum in VASP, 4 runs (99 to 102 atoms): 388 to 690 s each on 16 vCPUs (AMD EPYC, Intel Xeon)."]}